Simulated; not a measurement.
{"formula": "Sr4NiSb3O12", "space_group": "Im-3m", "property": "Mössbauer parameters", "of": {"nucleus": "121Sb"}, "method": {"name": "r²SCAN", "program": "dft", "known_error": "In our tests its isomer shifts missed 16 measured ones by 0.5 mm/s on average, and its quadrupole couplings missed 83 measured ones of various elements, three of them Sb's, by 10% in the median."}, "notes": ["The parameters are for atoms at rest. Velocities are for the γ ray of 37.13 keV. They are calculated without the U, on the structure and in the magnetic order that r²SCAN+U gave. The coupling is eQVzz, for the ground level's tabulated quadrupole moment Q of −543 mb (Stone, IAEA, INDC(NDS)-0833, 2021).", "The hyperfine field rests on the calculated magnetic order, leaves out its orbital and dipolar parts, and isn't given as a value. At Sb in Pd₂MnSb it was 15% too large (Phys. Rev. C 13, OSTI 7362589).", "The isomer shift is against InSb, from the density at the nucleus by a straight line that is fitted to the measured shifts of 16 sites. In our tests that line put InSb itself at +0.47 mm/s, and not at zero. How well it ranks similar crystals hasn't been tested.", "Spin–orbit coupling is left out, which can move the gradients at and beside Sb. In our tests it moved some heavy elements' by next to nothing, and Bi's in Bi₂Se₃ by over half.", "The gradients are those of the magnetic state, whose order, uneven filling of the orbitals or slight distortion can give a site a gradient or an asymmetry that the structure's symmetry forbids.", "A range runs over a site's atoms, which the magnetic state makes differ.", "The remaining notes are on the crystal's structure and ground state.", "r²SCAN+U can choose the wrong magnetic order, or give one to a crystal that really has none."], "caution": "The crystal's structure or ground state is in some doubt; see the notes after the results.", "structure": {"cell": {"a": 8.088}, "sites": [["Sr", "8c", 0.25, 0.25, 0.25], ["Ni", "2a", 0, 0, 0], ["Sb", "6b", 0, 0.5, 0.5], ["O", "12d", 0.25, 0, 0.5], ["O", "12e", 0.2577, 0, 0]], "relaxed_in": "r²SCAN+U (U = 2.4 eV on Ni)", "starting_structure": "a calculated one from the Alexandria database"}, "values": {"sites": {"Sb": {"isomer_shift_mm_per_s": {"from": 4.48, "to": 4.5}, "quadrupole_coupling_mm_per_s": 7.8, "Vzz_1e21_V_per_m2": -17.8, "asymmetry": 0.0, "Vzz_axis": "along ⟨100⟩ (towards a neighbouring O)", "contact_hyperfine_field_T": null}}}, "ground_state": {"method": "r²SCAN+U", "program": "dft", "energy_above_hull_meV_per_atom": 82, "magnetic_order": "ferromagnetic"}, "notes_on_the_results": {"notes": ["At Sb the calculation gives a contact hyperfine field of −46.4 T, counted as positive along the crystal's net spin moment.", "By Löwdin's projections, Sb's valence shell holds 1.05 s and 1.77 p electrons, of which the p orbital along the axis of Vzz holds 0.60 electrons, and the two across it 0.58 each on average. These counts move charge from anions to cations, so they compare only between sites with like neighbours, and to about 0.03 electron. In our tests an imbalance of under 0.2 electron followed the gradient poorly. In a few test crystals an s electron was worth about −19 mm/s of shift, and a p electron +1.", "The remaining notes are on the crystal's structure and ground state.", "The lowest calculated mixture of competing phases rests on the fitted energy of Ni, with which that metal's compounds are usually off by 0.1 eV for each of its atoms, and seldom by over 0.3. Alloys and other metal-rich compounds of Ni are left out in r²SCAN+U, and one of them might lower the mixture.", "The electrons with a U may settle in several states, and this is the lowest that a search found in this cell.", "The ground state's Fermi level lies about 1.8 eV above a gap of about 1.4 eV, with 1 electron between them for every 20 atoms.", "The crystal comes out as a metal with its U, which suits insulators: a U favours moments, and an order of charges or orbitals that would open a gap can be missed."]}, "run_times": {"this_property": ["r²SCAN single point (20 atoms, 32 k-points, spin-polarised): 47 s on 4 vCPUs (AMD EPYC).", "r²SCAN single point, 2 runs (20 atoms, 7×7×7 k-mesh, spin-polarised): 3.1 to 3.2 min each on 16 vCPUs (AMD EPYC).", "r²SCAN single point with electric field gradients, 2 runs (20 atoms, spin-polarised): 2.9 min (7×7×7 k-mesh) and 5.5 min (9×9×9 k-mesh) on 16 vCPUs (AMD EPYC).", "Together these used 4.0 vCPU-hours."]}}